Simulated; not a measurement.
{"formula": "ZnBr2", "space_group": "I4_1/acd", "property": "relaxed structure and ground state", "method": {"name": "r²SCAN-L", "program": "VASP 6.6.1", "in_general": "The crystal is relaxed with density functional theory in VASP, a plane-wave PAW code, using r²SCAN-L, a meta-GGA functional that takes the density's Laplacian in place of the orbitals' kinetic energy, with spin. DFT starts from a learned potential's guess (PET-MAD or PET-OMat) where that lies near the starting structure, and from the starting structure too where the guess goes far. A few collinear magnetic orders are tried wherever a moment survives, and the relaxation keeps the starting symmetry unless such an order lowers it. All this is at 0 K, for perfectly ordered crystals, without zero-point energy, spin–orbit coupling, a Hubbard U or long-range dispersion forces. VASP gives the energies, forces and stresses, and our own optimiser moves the atoms and the cell, with the stress corrected for the finite cutoff. With moments it converges badly in VASP at these settings. In our tests on 16 small magnets a tenth of its runs failed, and only four crystals had a result after four or more hours on 16 CPUs. Four elements that it doesn't take here converged in it to energies that seem too low by over 0.1 eV per atom, and a compound could do the same.", "caveats": ["In our tests this functional took one or more elements, which it isn't run on, to energies that seem too low by over 0.1 eV per atom. A compound could do the same."]}, "values": {"volume_Å3_per_atom": 30.67, "density_g_per_cm3": 4.06, "formation_energy_eV_per_atom": -0.983, "band_gap_eV": 3.6, "least_direct_gap_eV": 3.6, "magnetic_order": "none"}, "structure": {"origin_choice": 2, "cell": {"a": 11.65, "c": 21.695}, "sites": [["Zn", "32g", 0.1077, 0.1247, 0.3122], ["Br", "16d", 0, 0.25, 0.0056], ["Br", "16e", 0.2282, 0, 0.25], ["Br", "32g", 0.0164, 0.0071, 0.8756]], "relaxed_in": "r²SCAN-L", "starting_structure": "a measured one from the Crystallography Open Database", "before_relaxation": {"space_group": "I4_1/acd", "origin_choice": 2, "cell": {"a": 11.389, "c": 21.773}, "sites": [["Zn", "32g", 0.1112, 0.1243, 0.3123], ["Br", "16d", 0, 0.25, 0.0043], ["Br", "16e", 0.2366, 0, 0.25], ["Br", "32g", 0.0135, 0.0028, 0.8754]]}}, "measured": ["Measured at an unlisted temperature: a = 11.389 Å and c = 21.773 Å (Zeitschrift für Kristallographie 166, 189, 1984; COD 8104393). The relaxed volume is 4.3% larger. In the measured cell, the relaxed fractional coordinates put every atom within 0.10 Å of its measured place."], "notes_on_the_results": {"notes": ["Relaxed ZnBr₂: space group I4_1/acd, 48 atoms in the primitive cell, 30.67 Å³ per atom, 4.06 g/cm³", "Neighbours: Zn has 4 Br (2 at 2.42 and 2 at 2.43 Å) [ZnBr₄ tetrahedron, angles 104 to 112°]. Br1 has 2 Zn at 2.42 Å (105° apart). Br2 has 2 Zn at 2.43 Å (109° apart). Br3 has 2 Zn at 2.42 and 2.43 Å (105° apart). The shortest Zn–Zn distance is 3.85 Å.", "DFT ends in this structure both from the starting structure and from a learned potential's guess.", "Formation energy: −0.983 eV per atom, from hcp Zn (space group P6_3/mmc) and solid Br₂ (space group Cmce).", "Magnetism: no moments survive from a start with parallel spins.", "Band gap (r²SCAN-L): 3.60 eV, direct, at Γ."]}, "run_times": {"this_calculation": ["The learned potential PET-MAD, first guess at the structure, which DFT may not use (48 atoms): 23 s on 4 vCPUs (AMD EPYC).", "VASP, r²SCAN-L single point, 3 runs (48 atoms): from 17 min to 24 min (both of those: 9 k-points, spin-polarised, light settings) on 16 vCPUs (AMD EPYC), summing to 63 min.", "The learned potential PET-OMat, finite-difference Hessian to precondition DFT's relaxation, 2 runs (48 atoms): 11 to 13 s each on 4 vCPUs (AMD EPYC).", "VASP, r²SCAN-L relaxation (48 atoms, 9 k-points, 6 steps): 44 min on 32 vCPUs (AMD EPYC).", "VASP, r²SCAN-L relaxation (48 atoms, 4 k-points, 4 steps): 23 min on 16 vCPUs (Intel Xeon).", "VASP, r²SCAN-L single point with band energies (48 atoms, 2×2×2 k-mesh, bands at 23 k-points): 42 min on 16 vCPUs (AMD EPYC).", "Together these used 58 vCPU-hours."]}}